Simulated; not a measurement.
{"formula": "CsSbF4", "space_group": "Pbam", "property": "point defect", "of": {"defect": "F vacancy", "site": ["F", "4g", 0.112, 0.7182, 0]}, "method": {"name": "HSE06 supercell at one k-point, with the atoms held where r²SCAN left them after a search in PBEsol, and corrected for its size", "program": "VASP 6.6.1, with our DFT code for the band gap and the permittivities, and pydefect 0.10.1 for the correction", "known_error": "Seven anion vacancies' levels were 0.5 eV from measured ones on average."}, "notes": ["Charges from +1 to −1 were calculated, in a supercell of 96 atoms whose images lie 11.5 Å apart. There, at one mean-value k-point, away from Γ, VASP relaxed seven defect structures with PBEsol, and then, with r²SCAN, the best at each charge that the defect held. A relaxation stops, often at its first step in the second functional, once it is predicted to gain under 4 meV more in the first or 8 meV in the second, and that gain is counted. One that runs out of steps may have up to 50 meV left. The size correction (after Kumagai and Oba) uses a static permittivity of 7.0 to 15.1 by axis. Of three sites it is on the one that is lowest at a charge of +1, by 0.15 and 0.17 eV in PBEsol. Its other charges were started only there, and on another site its levels may differ. Of the five sites that F has, only three were calculated.", "The remaining notes are on the crystal's structure and ground state.", "The gap of a halide in r²SCAN is typically 25 to 35% too narrow, by our tests."], "caution": "Some of these results are doubtful; see the notes after them.", "values": {"host_band_gap_eV": 5.84, "stable_charges": [1, 0, -1], "transition_levels": [{"charges": "+1/0", "above_valence_band_eV": 3.91, "below_conduction_band_eV": 1.93}, {"charges": "0/-1", "above_valence_band_eV": 4.08, "below_conduction_band_eV": 1.77}]}, "structure": {"cell": {"a": 9.619, "b": 15.702, "c": 6.342}, "sites": [["Cs", "4g", 0.0914, 0.1155, 0], ["Cs", "4h", 0.1384, 0.7624, 0.5], ["Sb", "4g", 0.0292, 0.3712, 0], ["Sb", "4h", 0.2129, 0.499, 0.5], ["F", "4g", 0.112, 0.7182, 0], ["F", "4h", 0.1627, 0.0966, 0.5], ["F", "8i", 0.1106, 0.2949, 0.2236], ["F", "8i", 0.1237, 0.5857, 0.2442], ["F", "8i", 0.1596, 0.9524, 0.2796]], "relaxed_in": "r²SCAN", "starting_structure": "a measured one from the Crystallography Open Database"}, "ground_state": {"method": "r²SCAN", "program": "our DFT code", "energy_above_hull_meV_per_atom": 0, "magnetic_order": "none"}, "notes_on_the_results": {"notes": ["VASP then ran HSE06 on three of the defect's structures and on the perfect cell, with the atoms held. Those are the states that were stable in r²SCAN or might become so, and the hybrid hasn't tested any other charge. The valence-band top is the perfect cell's highest level, moved by r²SCAN's step from its k-point to the true top, and the gap of 5.8 eV is HSE06's by our DFT code. These values leave out spin–orbit coupling, which narrows the ground state's gap by 0.06 eV.", "As the Fermi level rises through the gap, the defect's charge goes from +1 to 0, then −1. (+1/0) lies 3.91 eV above the valence-band top and 1.93 eV below the conduction-band bottom. (0/−1) lies 4.08 eV above the valence-band top and 1.77 eV below the conduction-band bottom.", "Counting from the valence-band top, the study from r²SCAN's energies, in the same gap, has (+1/0) at 3.82 eV; (0/−1) at 4.04 eV.", "At a charge of +1, its nearest Sb (at first 1.95 Å away) moves about 0.35 Å outwards. At a charge of 0, with one unpaired electron and 76% of the atoms' spin on one Sb, its nearest Sb (at first 1.95 Å away) moves about 0.2 Å inwards. At a charge of −1, its nearest Sb (at first 1.95 Å away) moves about 0.3 Å inwards.", "The charge 0 is stable by only 0.08 eV, which is within this method's error, so it may not be stable at all. In the study in r²SCAN, the last electron at a charge of −1 is bound hardly more deeply, if at all, than one that traps itself in the perfect crystal, which gains 1.92 eV with its self-interaction avoided. So it may belong or pass to the host, and that charge may not be stable. HSE06 often makes so wide a gap too narrow, by a few tenths of an eV or, in the widest, by over 2 eV, so levels may lie further from one edge or both than is given, and one just inside the true gap may be missed."]}, "run_times": {"this_property": ["Our DFT code, r²SCAN single point (48 atoms, 12 k-points): 34 s on 4 vCPUs (Intel Xeon).", "Our DFT code, HSE06 single point with band energies (48 atoms, 6 k-points, bands at 3 k-points): 5.5 min on 32 vCPUs (Intel Xeon).", "Our DFT code, r²SCAN single point with band energies (48 atoms, 30 k-points, bands at 4 k-points): 24 s on 16 vCPUs (Intel Xeon).", "Our DFT code, r²SCAN DFPT Γ-point phonons, permittivity and Born charges with their ground state (48 atoms, 12 k-points, further k-points of its own for the field's response): 5.9 min on 16 vCPUs (Intel Xeon).", "pydefect, finite-size charge corrections, 8 runs: 2 to 3 s each on 4 vCPUs (AMD EPYC), summing to 19 s.", "Its runs, timed or not, include those on the perfect crystal, and the semilocal search for the defect's structures."]}}